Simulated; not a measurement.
{"what": "The passage of one Cl atom through monolayer h-BN with a 21.8° tilt boundary of pentagons and heptagons, with N–N bonds.", "series": ["Non-metal atoms through monolayer h-BN with a 21.8° tilt boundary of pentagons and heptagons, with N–N bonds (the atom changes)", "Cl atoms through openings in monolayer h-BN (the opening changes)"], "method": "Plane-wave PAW DFT in VASP 6.6.1, with Gaussian smearing of 0.01 eV, and a correction of the energy for the cell's dipole. Structures, and every value that names no other method, are from r²SCAN+rVV10 on Γ alone, at its own lattice constant. Structures, paths and vibrations are on quicker settings (450 eV, coarser grids and softer datasets), and the values under energies are single points at 500 eV. At each minimum and top the next lower total moment was tried too. So was the next higher, if the free guest and the empty sheet have that much, if moments were opposed, or if the gap for turning a spin was under 1.2 eV. Where a low-lying state had two or more unpaired electrons on separate atoms, one start with those opposed was tried as well. The values of HSE06+D3(BJ), rev-vdW-DF2, RPBE+D3(0) are single points at those structures, from r²SCAN+rVV10's lowest spin state and any of another total within 0.4 eV, and not their own minima or saddles. D3 is added by the library dftd3, with no three-body term. The periodic cell is neutral, with one guest, and the sheet free-standing, with no substrate or field. Spin is collinear, with no spin–orbit coupling. Energies are static, with no zero-point or thermal terms, except where they say so.", "search": "The learned potential PET-MAD-S 1.6 proposed the structures: it dropped the atom on up to ten spots of each face (or of one, where they're alike) and put it at 16 random places in the sheet, all within 2.3 Å of the defect's middle, and relaxed 12 ways through, of which 3 had their minima relaxed in DFT. The minima and tops given here were then relaxed in r²SCAN+rVV10, with every atom free and the cell fixed, by our own optimiser. A hop's images were roughly relaxed across it, each with a spring to its proposed place, and its saddle was then converged with no spring. A saddle's order was tested only in the guest's own vibrations. The atom was also dropped into the widest channel in r²SCAN+rVV10 itself, and straight over the potential's best landing if that lay within the sheet and no other drop had reached it. The path is the lowest over all those hops, which may be joined through copies by symmetry. Hops that looked far lower than the highest weren't climbed. No path was tried on which the atom stays behind in place of one of the sheet's, or carries one away, so a lower route may exist.", "lab_check": "This kind missed its only measured barrier: r²SCAN+rVV10 gives 4.2 eV for H through flat graphene, four times the 1.0 eV that one lab infers for it (Sun et al., arXiv:1912.09220), perhaps of another process. H's binding to graphene is within 3% of a value inferred from its lifetime on graphite, and Si's bond in graphene's vacancy within 4% of its imaged length. Six of seven observed sites or moments are right. The exception is H on h-BN, which is seen on B in a thin film, and here rests unbonded. Nothing is checked for the chalcogenides, or for a barrier at a defect.", "known_errors": "The search can miss a lower path or minimum. Two random cases that were searched again, harder and from another seed, gave the same within 1 meV, which is too few to say how often. The cell's size is still untested for atoms. The other functionals are at the main one's lattice constant, so part of their spread is strain. In graphene and h-BN, RPBE gains about 0.8 eV for each Å by which the sheet's bonds lengthen in all, which can be most of a low barrier, and rev-vdW-DF2 a third of that. ", "definitions": "A minimum counts if the guest has pulled none of the sheet's atoms from its place and lies within 3.1 Å of the defect's axis, or else only where no other was found. A landing is the lowest such one that an atom dropped from that side relaxed into, which can lie within the sheet, or any lower one on the paths at over 0.5 Å from the middle on that side, if the way from there has the same top. A barrier is the path's top over that landing, so it leaves out the energy to get away again afterwards. The binding energy is the free atom's and the empty sheet's, less that of the deepest minimum that counts, which needn't lie on the path. A height is over the sheet's middle plane, as that lies about the atom. ", "empty_sheet": {"cell": "B48N48", "lattice_constant_A": 2.498, "faces_are_alike": false, "widest_straight_channel_radius_to_the_nuclei_A": 1.57, "buckling_A": 2.19, "cell_moment_muB": 0, "gap_between_the_cells_levels_at_Γ_eV": {"r²SCAN+rVV10": 3.36, "HSE06+D3(BJ)": 4.17}, "about": "The cell holds two opposed boundaries, 9.7 Å apart. Its sides were relaxed beforehand in another program (our DFT code), and scaled to this lattice constant. The second boundary has the other element's like bonds, and the gap can be its."}, "free_atom_moment_muB": {"r²SCAN+rVV10": 1.0, "HSE06+D3(BJ)": 1.0, "rev-vdW-DF2": 1.0, "RPBE+D3(0)": 1.0}, "outcome": "In r²SCAN+rVV10 the top lies 5.8 eV over the free atom, so a landed atom leaves the sheet more easily than it passes, unless leaving has as high a barrier, which wasn't calculated.", "energies": {"barrier_from_above_eV": {"r²SCAN+rVV10": 6.99, "HSE06+D3(BJ)": 7.18, "rev-vdW-DF2": 6.74, "RPBE+D3(0)": 6.44}, "barrier_from_below_eV": {"r²SCAN+rVV10": 7.18, "HSE06+D3(BJ)": 7.39, "rev-vdW-DF2": 6.94, "RPBE+D3(0)": 6.67}, "binding_energy_eV": {"r²SCAN+rVV10": 1.43, "HSE06+D3(BJ)": 1.3, "rev-vdW-DF2": 1.52, "RPBE+D3(0)": 1.48}, "top_over_the_free_atom_eV": {"r²SCAN+rVV10": 5.75, "HSE06+D3(BJ)": 6.09, "rev-vdW-DF2": 5.42, "RPBE+D3(0)": 5.19}, "deepest_minimum_over_half_a_molecule_of_Cl₂_eV": {"r²SCAN+rVV10": -0.14, "HSE06+D3(BJ)": 0.02, "rev-vdW-DF2": -0.11, "RPBE+D3(0)": -0.18}, "top_over_half_a_molecule_of_Cl₂_eV": {"r²SCAN+rVV10": 7.04, "HSE06+D3(BJ)": 7.41, "rev-vdW-DF2": 6.83, "RPBE+D3(0)": 6.49}, "deepest_minimum_over_an_adatom_on_the_perfect_sheet_eV": {"r²SCAN+rVV10": -0.79, "HSE06+D3(BJ)": -0.8, "rev-vdW-DF2": -0.78, "RPBE+D3(0)": -0.86}, "top_over_an_adatom_on_the_perfect_sheet_eV": {"r²SCAN+rVV10": 6.39, "HSE06+D3(BJ)": 6.59, "rev-vdW-DF2": 6.16, "RPBE+D3(0)": 5.8}}, "agreement": {"barrier_from_above": "The 4 functionals span 0.74 eV (11% of r²SCAN+rVV10's value), and agree on the sign.", "binding_energy": "The 4 functionals span 0.22 eV (15% of r²SCAN+rVV10's value), and agree on the sign.", "top_over_the_free_atom": "The 4 functionals span 0.90 eV (16% of r²SCAN+rVV10's value), and agree on the sign."}, "the_guest's_vibrations_per_cm": {"about": "Harmonic, and negative where imaginary. The sheet is held still, so the top's lowest, which is taken as the one along the path, can be real. Those under about 100, or 200 for H, are within the noise.", "at_the_landing_from_above": [120, 130, 269], "at_the_top": [-47, 264, 467]}, "what_zero_point_energy_would_add_to_the_barrier_eV": 0.01, "rates": {"about": "Passages a second of an atom at the upper landing, by harmonic transition-state theory with no tunnelling: the prefactor times exp(−barrier/kT). The prefactor has only the guest's own vibrations and zero-point energy, with the sheet held still and soft or imaginary modes taken as at least 50 cm⁻¹, so it's rough, by a factor of ten or more. It leaves out getting away on the far side, and the atom's leaving, pairing or etching the sheet by easier ways.", "at_25_C": {"log10_of_the_prefactor_per_s": 11.9, "log10_of_the_rate_per_s": {"r²SCAN+rVV10": -106.2, "HSE06+D3(BJ)": -109.4, "rev-vdW-DF2": -102.0, "RPBE+D3(0)": -96.9}, "spread_in_decades": 12.5}, "at_400_C": {"log10_of_the_prefactor_per_s": 12.0, "log10_of_the_rate_per_s": {"r²SCAN+rVV10": -40.3, "HSE06+D3(BJ)": -41.8, "rev-vdW-DF2": -38.5, "RPBE+D3(0)": -36.2}, "spread_in_decades": 5.5}}, "landing_from_above": {"height_A": 2.32, "nearest_neighbours_A": {"B": [1.98]}, "moment_in_the_guest's_paw_sphere_muB": 0.06, "guest_bader_charge_e": -0.69, "largest_move_of_a_sheet_atom_A": 0.53, "cell_moment_muB": {"r²SCAN+rVV10": 1.0, "HSE06+D3(BJ)": 1.0, "rev-vdW-DF2": 1.0, "RPBE+D3(0)": 1.0}, "gap_between_the_cells_levels_at_Γ_eV": {"r²SCAN+rVV10": 0.74, "HSE06+D3(BJ)": 1.57}}, "landing_from_below": {"height_A": -2.44, "nearest_neighbours_A": {"B": [1.93]}, "moment_in_the_guest's_paw_sphere_muB": 0.06, "guest_bader_charge_e": -0.7, "largest_move_of_a_sheet_atom_A": 0.54, "cell_moment_muB": {"r²SCAN+rVV10": 1.0, "HSE06+D3(BJ)": 1.0, "rev-vdW-DF2": 1.0, "RPBE+D3(0)": 1.0}, "gap_between_the_cells_levels_at_Γ_eV": {"r²SCAN+rVV10": 0.96, "HSE06+D3(BJ)": 1.82}}, "top_of_the_path": {"height_A": -0.04, "nearest_neighbours_A": {"B": [1.72]}, "moment_in_the_guest's_paw_sphere_muB": 0.07, "guest_bader_charge_e": -0.69, "largest_move_of_a_sheet_atom_A": 2.8, "sheet_bonds_opened": ["B–N from 1.42 to 4.04 Å", "B–N from 1.48 to 3.93 Å"], "cell_moment_muB": {"r²SCAN+rVV10": 1.0, "HSE06+D3(BJ)": 1.0, "rev-vdW-DF2": 1.0, "RPBE+D3(0)": 1.0}, "gap_between_the_cells_levels_at_Γ_eV": {"r²SCAN+rVV10": 1.9, "HSE06+D3(BJ)": 2.83}, "energy_of_deforming_the_sheet_alone_eV": 9.83}, "path": {"about": "From above to below, in r²SCAN+rVV10 on the quicker settings. Energies count from the landing from above, and the images' include the smearing's entropy. Images are only roughly relaxed, on springs, and can lie a few per cent over a saddle. Of two humps in a hop that mirror each other only one was climbed.", "steps": [{"minimum_eV": 0.0, "height_A": 2.32, "nearest_neighbours_A": {"B": [1.98]}}, {"hop": "climbed", "top_eV": 6.96, "images_height_A": [2.32, 2.28, 2.26, 2.31, 2.12, 1.89, 1.89, 1.61, 1.04, 0.38, -0.04, -0.81, -1.37, -1.83, -2.07, -2.0, -2.2, -2.29, -2.29], "images_eV": [0.0, 0.11, 0.48, 0.91, 1.65, 2.9, 4.71, 5.76, 6.43, 6.87, 6.96, 6.66, 6.12, 5.54, 4.98, 3.14, 1.05, 0.32, 0.2], "images_cell_moment_muB": [1.0, 1.0, 1.0, 1.0, 1.0, 1.0, 1.0, 1.0, 1.0, 1.0, 1.0, 1.0, 1.0, 1.0, 1.0, 1.0, 1.0, 1.0, 1.0]}, {"minimum_eV": 0.2, "height_A": -2.29, "nearest_neighbours_A": {"B": [1.95]}}, {"hop": "not climbed, as it looked far lower than the highest"}, {"minimum_eV": -0.2, "height_A": -2.44, "nearest_neighbours_A": {"B": [1.93]}}], "crosses_this_far_from_the_axis_A": 1.1, "higher_paths_tops_eV": [8.46, 8.72]}, "structures": {"about": "Cartesian positions in Å, from r²SCAN+rVV10, of the guest and then of 30 of the sheet's atoms about its way.", "cell": [[13.247, 0.0, 0.0], [0.0, 19.329, 0.0], [0.0, 0.0, 14.0]], "empty": ["N -3.32 2.40 -0.70", "B -2.83 1.11 -0.95", "N -1.46 0.72 -0.90", "N 0.97 1.36 -0.64", "B -0.44 1.68 -0.65", "N 5.16 -0.72 -0.90", "B -0.01 4.13 -0.19", "N -0.94 3.06 -0.45", "B -2.35 3.40 -0.41", "N 1.41 3.85 -0.25", "B 1.87 2.52 -0.55", "B 3.79 -1.11 -0.94", "B -2.35 -3.40 -0.41", "N 3.30 2.40 -0.70", "N -0.94 -3.06 -0.45", "N 2.93 0.00 -1.08", "B 3.79 1.11 -0.95", "B -0.01 -4.13 -0.19", "N -1.46 -0.72 -0.90", "B -0.44 -1.68 -0.65", "N 0.97 -1.36 -0.64", "B 1.53 0.00 -0.81", "N 1.41 -3.85 -0.25", "B 1.87 -2.52 -0.54", "N 3.30 -2.40 -0.70", "B 4.27 -3.40 -0.41", "B 2.36 -4.92 0.00", "N -3.32 -2.40 -0.70", "B -2.83 -1.11 -0.95", "N -3.70 0.00 -1.08"], "landing_from_above": ["Cl -0.66 -0.95 1.73", "N -3.33 2.38 -0.74", "B -2.86 1.10 -1.02", "N -1.46 0.69 -0.90", "N 0.97 1.35 -0.63", "B -0.42 1.68 -0.61", "N 5.16 -0.72 -0.99", "B 0.00 4.12 -0.17", "N -0.94 3.03 -0.41", "B -2.35 3.38 -0.41", "N 1.41 3.84 -0.24", "B 1.88 2.51 -0.54", "B 3.78 -1.12 -1.03", "B -2.33 -3.36 -0.24", "N 3.30 2.38 -0.73", "N -0.94 -3.01 -0.21", "N 2.92 -0.01 -1.17", "B 3.78 1.10 -1.01", "B -0.01 -4.09 -0.05", "N -1.45 -0.66 -0.84", "B -0.43 -1.58 -0.13", "N 0.99 -1.35 -0.57", "B 1.54 -0.03 -0.80", "N 1.41 -3.83 -0.16", "B 1.87 -2.51 -0.52", "N 3.30 -2.40 -0.76", "B 4.27 -3.40 -0.44", "B 2.36 -4.90 0.04", "N -3.31 -2.36 -0.58", "B -2.85 -1.10 -0.94", "N -3.70 -0.01 -1.20"], "landing_from_below": ["Cl -2.48 -1.50 -3.35", "N -3.33 2.32 -0.47", "B -2.89 1.06 -0.88", "N -1.48 0.65 -0.78", "N 0.96 1.35 -0.61", "B -0.44 1.66 -0.52", "N 5.16 -0.71 -0.96", "B -0.01 4.10 -0.06", "N -0.94 3.00 -0.26", "B -2.36 3.34 -0.20", "N 1.40 3.83 -0.16", "B 1.88 2.51 -0.50", "B 3.79 -1.10 -1.01", "B -2.37 -3.35 -0.44", "N 3.29 2.39 -0.69", "N -0.93 -3.03 -0.48", "N 2.92 0.01 -1.13", "B 3.79 1.11 -0.98", "B 0.00 -4.11 -0.21", "N -1.45 -0.68 -0.97", "B -0.42 -1.69 -0.68", "N 0.97 -1.36 -0.66", "B 1.54 0.00 -0.82", "N 1.41 -3.84 -0.28", "B 1.89 -2.52 -0.58", "N 3.30 -2.39 -0.76", "B 4.28 -3.40 -0.46", "B 2.36 -4.91 -0.04", "N -3.32 -2.36 -0.78", "B -2.84 -1.16 -1.48", "N -3.71 0.02 -1.28"], "top_of_the_path": ["Cl 0.39 -0.98 -1.01", "N -3.35 2.38 0.10", "B -2.88 1.07 0.07", "N -1.53 0.67 0.38", "N 0.94 1.45 0.11", "B -0.49 1.67 0.34", "N 5.09 -0.68 -0.99", "B -0.02 4.15 0.52", "N -0.97 3.06 0.42", "B -2.38 3.40 0.33", "N 1.40 3.88 0.49", "B 1.87 2.56 0.22", "B 3.68 -1.08 -1.20", "B -2.34 -3.49 -1.18", "N 3.28 2.35 0.02", "N -0.97 -3.47 -1.77", "N 2.85 0.04 -0.77", "B 3.75 1.09 -0.42", "B 0.03 -4.39 -1.12", "N -1.53 -0.74 0.41", "B -0.09 -2.89 -2.69", "N 1.10 -2.63 -3.14", "B 1.48 0.26 -0.49", "N 1.44 -4.09 -1.19", "B 1.95 -2.96 -2.01", "N 3.29 -2.42 -1.57", "B 4.26 -3.40 -1.09", "B 2.38 -5.00 -0.62", "N -3.21 -2.33 -0.94", "B -2.77 -1.12 -0.33", "N -3.69 -0.03 -0.28"]}, "run_times": ["r²SCAN+rVV10 relaxations of the perfect sheet's unit in VASP, at eight lattice constants (2 atoms): 412 s on 8 vCPUs (AMD EPYC).", "r²SCAN+rVV10 relaxation in VASP, with any trials of other spin states, 13 runs (96 to 97 atoms): 945 to 13,226 s each on 16 vCPUs (AMD EPYC, Intel Xeon).", "a search for resting places and paths, by the learned potential PET-MAD-S 1.6 (97 atoms): 2,148 s on 8 vCPUs (AMD EPYC).", "r²SCAN+rVV10 relaxation of one image across its path, in VASP, 56 runs (97 atoms): 917 to 10,885 s each on 16 vCPUs (AMD EPYC, Intel Xeon).", "r²SCAN+rVV10 search for a saddle in VASP, with the guest's vibrations and any trials of other spin states there, 3 runs (97 atoms): 3,981 to 8,122 s each on 16 vCPUs (AMD EPYC, Intel Xeon).", "single points in VASP, with any trials of other spin states, by r²SCAN+rVV10, rev-vdW-DF2, RPBE+D3(0), 4 runs (96 to 97 atoms): 620 to 2,047 s each on 16 vCPUs (AMD EPYC, Intel Xeon).", "single points in VASP, with any trials of other spin states, by r²SCAN+rVV10, HSE06+D3(BJ), 4 runs (96 to 97 atoms): 684 to 1,142 s each on 32 vCPUs (AMD EPYC).", "single points in VASP, with any trials of other spin states, by r²SCAN+rVV10 (96 atoms): 2,295 s on 16 vCPUs (AMD EPYC).", "the guest's vibrations by finite differences, in r²SCAN+rVV10, in VASP (97 atoms): 2,777 s on 16 vCPUs (Intel Xeon).", "single points in VASP, with any trials of other spin states, by r²SCAN+rVV10, rev-vdW-DF2, RPBE+D3(0), 2 runs (1 to 2 atoms): 219 to 751 s each on 8 vCPUs (AMD EPYC).", "single points in VASP, with any trials of other spin states, by r²SCAN+rVV10, HSE06+D3(BJ), 2 runs (1 to 2 atoms): 170 to 472 s each on 8 vCPUs (AMD EPYC).", "single points in VASP, with any trials of other spin states, by r²SCAN+rVV10 (1 atoms): 139 s on 8 vCPUs (AMD EPYC).", "r²SCAN+rVV10 relaxation in VASP, with any trials of other spin states (2 atoms): 203 s on 8 vCPUs (Intel Xeon)."]}